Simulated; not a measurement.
{"formula": "Ca3TaO6", "space_group": "R-3", "property": "orbital make-up of the electronic states", "method": {"name": "r²SCAN, with Löwdin's projections of the states", "program": "our DFT code", "known_error": "In our tests on 61 crystals, our DFT code and VASP agreed within 0.05 eV on a centre and 1 point on a share nine times in ten, but another choice of orbitals often changes a share by 10 to 60% of itself, and typically moves a centre by 0.1 eV, or by 0.3 for an early metal's d and 0.7 for a metal's p."}, "notes": ["Our DFT code projects the states on free atoms' orbitals, made orthogonal by Löwdin's method, and our own script averages over energy, so counts and shares are approximate.", "A shell's centre is the mean energy of the middle 80% of its filled states, over all its element's atoms, and its marks are the means around their 10% and 90% points. Its count includes its share of the bonds, so a formally empty shell has one too.", "What a shell has below the lowest energy that is counted, as in the 2s bands of N, O and F, is left out, so its count can be short.", "Energies are from the Fermi level, and states are counted down to −12 eV. A shell may have gaps between its marks, so its centre is a mean and needn't be a level. Weight in a distant band can pull a mark far out, and the centre too.", "Densities of states are of both spins, and are converged to about 5%, except beside narrow peaks and in dips. Those at the Fermi level are averaged over about 0.1 eV, so beside a steep edge they take in its tail.", "The rest of the states lies in shells that aren't named, such as most elements' outer s, or in no orbital, as between the atoms. Most metals' empty p shells aren't projected on, so their neighbours' counts and shares take in part of that weight.", "The empty d shell of Ca is projected on for the shares, and not for the counts.", "The d shell of Ca is wide enough to take in part of the neighbours' states, so its weight at the Fermi level can be too high.", "These states are calculated without spin–orbit coupling, which would split Ta 5d.", "The remaining notes are on the crystal's structure and ground state.", "Without a U, r²SCAN can turn an insulating oxide or halide with moments into a metal.", "r²SCAN can give a metal moments that are too large, or that the real one lacks, and can choose the wrong order."], "caution": "The crystal's structure or ground state is in some doubt; see the notes after the results.", "values": {"filled_shells": {"Ta 5d": {"electrons_per_atom": 2.3, "centre_eV": -3.05, "lower_mark_eV": -3.4, "upper_mark_eV": -2.5}, "O 2p": {"electrons_per_atom": 5.1, "centre_eV": -1.57, "lower_mark_eV": -3.2, "upper_mark_eV": -0.4}}, "states_at_the_fermi_level_per_eV_per_atom": 0.75, "mean_states_per_eV_per_atom_in_ranges_from_the_fermi_level": {"−1.5 to 0 eV": 1.13, "−0.3 to 0 eV": 0.69, "0 to 0.3 eV": 0.34, "0 to 1.5 eV": 0.067}, "shares_at_the_fermi_level_percent": {"O 2p": 95, "Ca 3d": 3, "the rest": 2}, "states_at_the_fermi_level_per_eV_per_atom_of_its_element": {"Ca 3d": 0.081, "Ta 5d": 0.012, "O 2p": 1.19}}, "structure": {"cell": {"a": 9.479, "c": 11.057}, "sites": [["Ca", "18f", 0.0396, 0.2688, 0.206], ["Ta", "3a", 0, 0, 0], ["Ta", "3b", 0, 0, 0.5], ["O", "18f", 0.0259, 0.179, 0.892], ["O", "18f", 0.0284, 0.1905, 0.4038]], "relaxed_in": "r²SCAN", "starting_structure": "a calculated one from the Alexandria database"}, "ground_state": {"method": "r²SCAN", "program": "our DFT code", "energy_above_hull_meV_per_atom": 93, "magnetic_order": "ferromagnetic", "kind_of_order_is_decided_in_this_method": false}, "notes_on_the_results": {"notes": ["Within 1.5 eV of the Fermi level the density of states, per eV and atom and averaged over about 0.1 eV, is highest (1.76) at −0.50 eV. It stays above half of that from −1.18 to −0.28 eV. Within 1.5 eV of the Fermi level it is lowest (0.000) at the upper end of that range.", "The remaining notes are on the crystal's structure and ground state.", "The magnetic order is undecided, since the lowest states are too close to rank with confidence."]}, "run_times": {"this_property": ["Our DFT code, r²SCAN single point with density of states, 2 runs (20 atoms, 6×6×6 k-mesh, 10×10×10 k-mesh for the density of states, spin-polarised): 86 s to 1.7 min each on 16 vCPUs (AMD EPYC).", "Of these, the runs added for the analysis of the shells (methods run: r²SCAN) used 23 vCPU-minutes.", "Of these, the runs added for the analysis of the Fermi level (methods run: r²SCAN) used 27 vCPU-minutes.", "A calculation may also rest on runs that weren't added for it."]}}